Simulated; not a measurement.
{"formula": "CsNO3", "space_group": "Pmmn", "property": "elastic stiffness", "method": {"name": "r²SCAN, from the stresses under strains of about 1% with the atoms relaxed, at 0 K", "program": "dft", "known_error": "In our tests of r²SCAN on semiconductors and insulators without moments, the bulk modulus was typically 6% from the measured one (167 crystals), and the shear modulus 4%, mostly too high (57)."}, "notes": ["The constants are the independent ones, in Voigt's notation, with x along a and y in the plane of a and b.", "The first three moduli are a polycrystal's, as Hill's means of Reuss's and Voigt's bounds, and they give the sound speeds and the Debye temperature. The hydrostatic bulk modulus is a single crystal's, in the limit of zero pressure. The minimum conductivity is Cahill's estimate of what vibrations alone would carry in the same solid fully disordered, at high temperature, and isn't the crystal's.", "An elastically stable crystal can still have unstable vibrations.", "The remaining notes are on the crystal's structure and ground state.", "The gap in r²SCAN is typically 20 to 30% too narrow, by our tests."], "structure": {"origin_choice": 2, "cell": {"a": 5.591, "b": 6.173, "c": 5.087}, "sites": [["Cs", "2a", 0.25, 0.25, 0.0991], ["N", "2b", 0.25, 0.75, 0.4921], ["O", "2b", 0.25, 0.75, 0.245], ["O", "4e", 0.25, 0.5741, 0.6153]], "relaxed_in": "r²SCAN", "starting_structure": "a calculated one from the Materials Project"}, "values": {"bulk_modulus_GPa": 19.9, "shear_modulus_GPa": 9.9, "young_modulus_GPa": 25.5, "poisson_ratio": 0.29, "elastically_stable": true, "elastic_constants_GPa": {"C11": 27.3, "C12": 8.1, "C13": 11.4, "C22": 42.6, "C23": 17.9, "C33": 41.7, "C44": 15.2, "C55": 9.4, "C66": 4.7}, "density_g_per_cm3": 3.69, "hydrostatic_bulk_modulus_GPa": 19.1, "bulk_modulus_bounds_GPa": [19.1, 20.7], "shear_modulus_bounds_GPa": [9.0, 10.8], "universal_anisotropy_index": 1.1, "bulk_over_shear_modulus": 2.01, "young_moduli_along_x_y_z_GPa": [23.9, 34.5, 31.7], "linear_compressibilities_along_x_y_z_per_TPa": [28.2, 13.8, 10.4], "longitudinal_sound_speed_km_per_s": 3.0, "transverse_sound_speed_km_per_s": 1.64, "mean_sound_speed_km_per_s": 1.83, "debye_temperature_K": 209, "minimum_lattice_thermal_conductivity_W_per_m_K": 0.52}, "measured": ["Measured on CsNO3 (P31): bulk modulus 19.2 GPa.", "Measured on CsNO3 (α): density 3.685 g/cm³ (293 K).", "Measured on CsNO3 (P31): density 3.69 g/cm³ (298 K)."], "ground_state": {"method": "r²SCAN", "program": "dft", "energy_above_hull_meV_per_atom": 0, "magnetic_order": "none"}, "run_times": {"this_property": ["r²SCAN relaxation in a fixed cell for the elastic constants, 7 runs (10 atoms, 120 k-points): from 14 s to 28 s (both of those: 5 steps) on 4 vCPUs, summing to 2.2 min."]}}